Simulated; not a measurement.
{"material": "amorphous Al₂₉Hf₂₇Sr₂₇Si₁₇ oxynitride with 19% N", "family": "amorphous high-κ oxides", "design": {"base": "Hf", "second": "Al", "second_percent": 29, "third": "Sr", "third_percent": 27, "fourth": "Si", "fourth_percent": 17, "nitrogen": 19}, "nominal_atomic_percent": {"Al": 11.85, "Hf": 11.03, "N": 11.24, "O": 47.9, "Si": 6.95, "Sr": 11.03}, "method": "One cell of this glass, which learned potentials quenched from the melt and DFT then relaxed. One cell's values scatter about the glass's. Springs kept the hot anions from pairing. So fast a quench leaves more disorder than a real glass has, and the composition may really crystallise or unmix. VASP then calculated the cells in r²SCAN+rVV10 at one k-point, without spin. A cell counts as relaxed if no force is over 0.15 eV/Å. A learned potential proposes how the ions follow a strain or a field, and directions in which it slides are pinned. That can leave one cell's modulus a fifth too high. The moduli are Voigt's averages, an upper bound. Neighbours are counted within 1.32 times the cation's usual distance to its three nearest anions, and their means are over the cations. The mean bond length averages each kind of bond's median. The formation energy is from the elements' crystals and molecules, whose runs had their own cutoff and k-meshes, with no correction. The electrons' responses are plain r²SCAN's. The spectrum is of independent electrons on a finer mesh, with the empty bands raised by HSE06's shift. Tauc's line is fitted where α is 30,000 to 200,000 per cm, and no gap is given where it ends well below the cells' lowest transitions. The index is at 633 nm, from ε∞ in a finite field, with that spectrum's dispersion.", "check_against_measurements": {"summary": "Against measurements on dense films and bulk glasses of oxides and oxynitrides, this method's mean error, and its root-mean-square error in a change, were: density 1% low and 5% (45 cases); Young's modulus 18% low and 21% (29 cases); index 1% high and 3% (34 cases); dielectric constant κ 3% low and 37% (76 cases); Tauc gap 13% low and 23% (31 cases, and 1 with no value). Over amorphous materials of all sorts, they were 1% high and 2% for 50 bond lengths, and 1% high and 13% for 53 coordination numbers. No formation energy or thermal conductivity was compared.", "properties": {"density": {"bar": "met", "least_change_taken_as_resolved": "12%"}, "Young's modulus": {"bar": "missed, with an error in a change of 21% (23% among films), against a bar of 11% and 64% for predicting no change", "least_change_taken_as_resolved": "26%"}, "refractive index": {"bar": "missed, with an error in a change of 4.1% among films, against a bar of 3.5% and 19% for predicting no change", "least_change_taken_as_resolved": "7%"}, "dielectric constant κ": {"bar": "missed, with an error in a change of 37% (45% among films), against a bar of 15% and 90% for predicting no change", "least_change_taken_as_resolved": "57%"}, "Tauc gap": {"bar": "missed, with an error in a change of 23%, against a bar of 9% and 39% for predicting no change", "least_change_taken_as_resolved": "26%"}, "mean bond length": {"bar": "missed, with an error in a change of 2.7% among films, against a bar of 2% and 22% for predicting no change", "least_change_taken_as_resolved": "4%"}, "mean coordination number": {"bar": "missed, with an error in a change of 13% (15% among films), against a bar of 10% and 69% for predicting no change", "least_change_taken_as_resolved": "17%"}}}, "atoms_in_the_cell": {"Al": 11, "Hf": 11, "N": 11, "O": 47, "Si": 7, "Sr": 11}, "density_g_per_cm3": 5.277, "youngs_modulus_gpa": 88.74, "mean_coordination": 5.225, "mean_bond_length_angstrom": 2.158, "formation_energy_ev_per_atom": -2.95, "bulk_modulus_gpa": 74.661, "shear_modulus_gpa": 34.081, "failures": [], "structure_from_the_learned_potential": {"cubic_cell_side_angstrom": 11.126, "positions_angstrom": {"Al": [[7.47, 5.28, 10.559], [4.233, 9.207, 0.801], [1.747, 3.048, 0.014], [10.038, 9.885, 10.443], [4.738, 1.384, 6.402], [3.29, 8.962, 3.686], [1.975, 0.241, 5.695], [1.639, 8.44, 10.228], [0.227, 6.729, 6.23], [3.27, 3.282, 8.321], [7.925, 2.647, 3.017]], "Hf": [[7.729, 8.584, 0.441], [8.662, 9.085, 7.959], [8.14, 0.892, 5.966], [6.41, 6.922, 8.48], [3.017, 2.525, 3.79], [6.238, 7.841, 3.315], [9.833, 3.784, 0.627], [10.094, 6.462, 8.982], [4.706, 2.552, 0.421], [8.744, 9.458, 4.211], [2.203, 0.177, 0.823]], "N": [[3.492, 3.039, 10.109], [0.566, 4.174, 10.046], [0.894, 10.578, 2.166], [3.28, 1.877, 1.741], [1.477, 1.756, 4.788], [8.427, 6.971, 7.569], [7.841, 4.554, 1.033], [0.717, 6.894, 10.076], [8.467, 10.486, 0.191], [6.331, 5.873, 3.022], [0.032, 5.407, 7.513]], "O": [[0.464, 3.012, 1.32], [10.761, 5.612, 1.14], [10.735, 8.183, 7.443], [3.876, 9.933, 2.368], [1.663, 7.816, 6.244], [3.291, 4.411, 4.278], [4.549, 7.404, 8.371], [3.139, 8.117, 0.004], [4.619, 1.723, 4.668], [6.812, 9.811, 3.811], [8.375, 9.909, 6.212], [9.708, 10.516, 8.832], [6.824, 8.984, 8.694], [3.464, 0.236, 6.718], [9.457, 3.464, 2.835], [5.836, 8.596, 1.277], [8.332, 5.012, 5.475], [2.103, 9.991, 4.525], [5.153, 4.501, 0.816], [6.352, 0.892, 6.952], [7.877, 7.54, 4.848], [1.368, 1.353, 10.644], [8.311, 8.193, 2.284], [1.516, 2.998, 7.799], [2.058, 8.989, 8.571], [6.943, 6.962, 10.537], [6.192, 6.208, 6.461], [6.399, 4.91, 9.192], [2.189, 5.107, 0.704], [6.229, 3.145, 2.641], [8.026, 1.233, 1.998], [9.176, 1.995, 7.175], [9.307, 8.232, 10.086], [9.033, 2.068, 10.771], [0.638, 9.808, 10.703], [11.09, 5.918, 4.738], [0.85, 10.514, 6.813], [9.106, 5.016, 9.929], [3.922, 10.646, 10.943], [6.468, 1.465, 11.007], [4.569, 2.941, 7.225], [7.565, 2.296, 4.693], [10.679, 8.893, 4.003], [9.239, 0.235, 4.358], [1.889, 8.09, 3.02], [2.71, 5.043, 8.286], [4.502, 7.948, 4.362]], "Si": [[8.01, 0.99, 0.382], [1.122, 4.498, 8.422], [6.385, 4.647, 1.904], [7.8, 6.397, 6.071], [1.091, 8.983, 7.282], [0.813, 5.577, 11.094], [0.928, 9.419, 3.328]], "Sr": [[1.672, 5.726, 2.997], [0.062, 1.205, 8.625], [10.845, 1.367, 2.969], [3.935, 5.867, 10.344], [4.412, 9.888, 8.568], [5.855, 4.109, 4.985], [5.67, 0.461, 2.846], [10.423, 3.675, 5.691], [9.143, 5.976, 3.144], [7.195, 2.619, 8.707], [3.685, 6.435, 6.323]]}}, "structure_relaxed_by_dft": {"cubic_cell_side_angstrom": 11.083, "positions_angstrom": {"Al": [[7.423, 5.259, 10.513], [4.252, 9.212, 0.772], [1.763, 3.024, 0.086], [10.073, 9.827, 10.447], [4.709, 1.353, 6.349], [3.26, 8.95, 3.655], [1.92, 0.259, 5.676], [1.7, 8.393, 10.158], [0.228, 6.707, 6.184], [3.262, 3.236, 8.252], [7.88, 2.636, 3.015]], "Hf": [[7.72, 8.556, 0.433], [8.677, 9.052, 7.97], [8.09, 0.862, 5.955], [6.388, 6.922, 8.453], [2.985, 2.524, 3.76], [6.235, 7.826, 3.314], [9.783, 3.796, 0.638], [10.079, 6.413, 8.954], [4.673, 2.491, 0.397], [8.725, 9.426, 4.216], [2.133, 0.102, 0.827]], "N": [[3.467, 2.949, 10.035], [0.558, 4.14, 9.992], [0.806, 10.512, 2.187], [3.205, 1.891, 1.703], [1.44, 1.776, 4.756], [8.402, 6.943, 7.55], [7.798, 4.536, 1.027], [0.781, 6.851, 9.999], [8.485, 10.442, 0.184], [6.277, 5.856, 3.005], [0.041, 5.374, 7.457]], "O": [[0.464, 3.081, 1.381], [10.73, 5.63, 1.104], [10.696, 8.137, 7.432], [3.79, 9.938, 2.316], [1.653, 7.799, 6.206], [3.286, 4.405, 4.288], [4.527, 7.413, 8.312], [3.193, 8.086, 11.068], [4.582, 1.695, 4.62], [6.788, 9.801, 3.835], [8.354, 9.861, 6.22], [9.782, 10.45, 8.828], [6.84, 8.961, 8.743], [3.415, 0.241, 6.686], [9.39, 3.483, 2.833], [5.848, 8.654, 1.292], [8.303, 4.985, 5.449], [2.071, 9.956, 4.51], [5.119, 4.449, 0.782], [6.294, 0.821, 6.932], [7.841, 7.512, 4.828], [1.267, 1.349, 10.694], [8.283, 8.182, 2.29], [1.513, 2.961, 7.744], [2.065, 8.992, 8.52], [6.898, 6.937, 10.518], [6.161, 6.192, 6.432], [6.337, 4.913, 9.15], [2.208, 5.042, 0.677], [6.189, 3.129, 2.63], [8.01, 1.231, 1.99], [9.074, 2.007, 7.172], [9.32, 8.177, 10.07], [9.047, 2.056, 10.722], [0.721, 9.739, 10.723], [11.07, 5.872, 4.698], [0.789, 10.487, 6.762], [9.052, 4.979, 9.878], [3.922, 10.649, 10.881], [6.467, 1.441, 10.955], [4.591, 2.918, 7.175], [7.501, 2.25, 4.675], [10.632, 8.764, 4.053], [9.246, 0.236, 4.377], [1.878, 8.047, 3.003], [2.722, 5.0, 8.233], [4.492, 7.962, 4.328]], "Si": [[8.017, 0.978, 0.371], [1.128, 4.468, 8.371], [6.333, 4.628, 1.884], [7.771, 6.37, 6.054], [1.077, 8.972, 7.244], [0.837, 5.541, 11.027], [0.887, 9.349, 3.346]], "Sr": [[1.677, 5.682, 2.964], [11.02, 1.346, 8.695], [10.782, 1.376, 2.939], [3.937, 5.834, 10.269], [4.433, 9.899, 8.51], [5.82, 4.09, 4.971], [5.668, 0.449, 2.81], [10.404, 3.633, 5.645], [9.132, 5.975, 3.136], [7.096, 2.632, 8.645], [3.661, 6.424, 6.281]]}}, "run_times": ["melt and quench on the learned potential PET-MAD-S 1.6 (with VASP's single points, to correct its pressure), 6 runs (98 to 103 atoms): 6,196 to 9,112 s each on 4 vCPUs (AMD EPYC).", "r²SCAN+rVV10 relaxation in VASP, 6 runs (98 to 103 atoms): 316 to 1,858 s each on 16 vCPUs (AMD EPYC, Intel Xeon).", "r²SCAN response to a field in VASP, 4 runs (98 to 103 atoms): 1,128 to 1,622 s each on 16 vCPUs (AMD EPYC, Intel Xeon).", "r²SCAN+rVV10 force constants in VASP, 4 runs (98 to 103 atoms): 530 to 865 s each on 16 vCPUs (AMD EPYC, Intel Xeon).", "r²SCAN+rVV10 elastic constants in VASP, 6 runs (98 to 103 atoms): 938 to 2,580 s each on 16 vCPUs (AMD EPYC, Intel Xeon).", "HSE06 levels in VASP, 4 runs (98 to 103 atoms): 199 to 314 s each on 16 vCPUs (AMD EPYC, Intel Xeon).", "r²SCAN optical spectrum in VASP, 4 runs (98 to 103 atoms): 519 to 865 s each on 16 vCPUs (AMD EPYC, Intel Xeon)."]}